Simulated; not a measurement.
{"series": "Al(CH3CH(CH2)CH3)F* → Al(CH3CH(CH2)CH3)* + F* (CH3CH(CH2)CH3 is isobutyl, C4H9), on the clean faces of conductors", "what_changes": "the face", "about": "These values are gathered from the members' own records, and the series may have further members that aren't given here. A pair of members is compared in the methods that have both. The methods disagree on it if two put it in opposite orders, each by more than any stated margin, and it's otherwise too close to tell if one is within that margin. Signs are counted likewise. A percentage is null where the mean size is within the margin. Agreement between methods doesn't show that they're right.", "quantities": [{"quantity": "the reaction's energy, in eV", "methods_and_checks": ["Plane-wave PAW DFT. rev-vdW-DF2 made the structures and vibrations, from starts that learned potentials proposed, and r²SCAN+rVV10, optB88-vdW and RPBE are single points on those structures. optB88-vdW is close kin to rev-vdW-DF2, so their agreement shows little, and RPBE has no dispersion, so it binds large fragments too weakly. A star marks what is adsorbed. Each fragment is alone in its cell on a clean face, where a film that grows is crowded and rough. Energies are electronic, with no zero-point energy unless they say so. Against 9 binding energies of H, O and small molecules on Ru, Rh and Ir, derived from measurements, the mean absolute error was 0.33 eV (29% of the mean size) in rev-vdW-DF2, 0.49 (43%) in r²SCAN+rVV10, 0.33 (29%) in optB88-vdW and 0.29 (25%) in RPBE. In rev-vdW-DF2, all of them were too strong. RPBE's error is mostly that of NH₃ and two alkanes, which it binds too weakly or not at all. In rev-vdW-DF2, 7 differences between them of over 0.2 eV (0.61 on average) were 25% off, and 100% had the right sign. So rev-vdW-DF2 missed our pass mark (0.2 eV and 25%, with differences under 50% off and 85% right in sign). Trends between faces are barely tested. No measured case had a halogen, a precursor or a large ligand, or was on Mo or a compound. In all 26 whole reactions that were checked against tabulated enthalpies (of metal halides, carbonyls and RuO₄), all four methods put the way from the gaseous precursor to the film too far uphill, by a mean 1.6 to 1.9 eV a molecule (47% to 57% of the mean size). Their spread doesn't show this error, and how it's shared among the steps is unknown."], "members": [{"member": "Al₃Ta(110)", "rev-vdW-DF2": 0.65, "r²SCAN+rVV10": 0.74, "optB88-vdW": 0.66, "RPBE": 0.58}, {"member": "Al₃Ti(110)", "rev-vdW-DF2": 0.44, "r²SCAN+rVV10": 0.47, "optB88-vdW": 0.45, "RPBE": 0.39}, {"member": "CoAl(110)", "rev-vdW-DF2": 0.54, "r²SCAN+rVV10": 0.38, "optB88-vdW": 0.56, "RPBE": 0.53}, {"member": "D0₂₃-ZrAl₃(110)", "rev-vdW-DF2": 0.22, "r²SCAN+rVV10": 0.24, "optB88-vdW": 0.26, "RPBE": 0.17}, {"member": "IrAl(110)", "rev-vdW-DF2": 0.85, "r²SCAN+rVV10": 0.92, "optB88-vdW": 0.83, "RPBE": 0.65}, {"member": "NiAl(100)", "rev-vdW-DF2": -0.38, "r²SCAN+rVV10": -0.37, "optB88-vdW": -0.4, "RPBE": -0.55}, {"member": "NiAl(110)", "rev-vdW-DF2": 0.79, "r²SCAN+rVV10": 0.86, "optB88-vdW": 0.78, "RPBE": 0.64}, {"member": "Ni₂Al₃(10-11)", "rev-vdW-DF2": -0.3, "r²SCAN+rVV10": -0.28, "optB88-vdW": -0.31, "RPBE": -0.36}, {"member": "RhAl(110)", "rev-vdW-DF2": 0.7, "r²SCAN+rVV10": 0.7, "optB88-vdW": 0.7, "RPBE": 0.54}, {"member": "RuAl(100)", "rev-vdW-DF2": 0.65, "r²SCAN+rVV10": 0.92, "optB88-vdW": 0.69, "RPBE": 0.57}, {"member": "RuAl(110)", "rev-vdW-DF2": 0.57, "r²SCAN+rVV10": 0.71, "optB88-vdW": 0.49, "RPBE": 0.39}, {"member": "γ-TiAl(110)", "rev-vdW-DF2": 0.31, "r²SCAN+rVV10": 0.36, "optB88-vdW": 0.32, "RPBE": 0.31}]}, {"quantity": "the barrier, as the rise from the reactants to the highest of them, the top and the products, in eV"}]}